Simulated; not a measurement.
{"formula": "La4SnP2", "space_group": "Cmcm", "property": "magnetic moments under pressure", "method": {"name": "r²SCAN+rVV10, from cells of slightly less and more volume with the shape and atoms relaxed, at 0 K", "program": "dft", "known_error": "In our tests of r²SCAN on three strongly magnetic metals, the net moment's fall with pressure was within 12% of the measured one in two of them, but three times too small in YFe₂, and in 29 crystals whose d ln m/d ln V was 1 or more, another meta-GGA found no magnetic order in half, and typically differed by a factor of two in the rest."}, "notes": ["The values leave out spin–orbit coupling.", "The remaining notes are on the crystal's structure and ground state.", "r²SCAN+rVV10 can give a metal moments that are too large, or that the real one lacks, and can choose the wrong order."], "caution": "The crystal's structure or ground state is in some doubt; see the notes after the results.", "values": {"log_moment_slope_with_log_volume": 0.72, "hydrostatic_bulk_modulus_GPa": 59.5}, "structure": {"cell": {"a": 4.374, "b": 13.873, "c": 14.489}, "sites": [["La", "4a", 0, 0, 0], ["La", "4c", 0, 0.4386, 0.25], ["La", "8f", 0, 0.2689, 0.618], ["Sn", "4c", 0, 0.1082, 0.25], ["P", "8f", 0, 0.3642, 0.0594]], "relaxed_in": "r²SCAN+rVV10", "starting_structure": "a calculated one from the Alexandria database"}, "ground_state": {"method": "r²SCAN+rVV10", "program": "dft", "energy_above_hull_meV_per_atom": 30, "magnetic_order": "ferromagnetic", "kind_of_order_is_decided_in_this_method": false}, "notes_on_the_results": {"notes": ["With 2% less and more volume (steps of 0.02 in ln V), and the shape and atoms relaxed, in the same magnetic order, the pressure changes by +1.23 and −1.15 GPa, which is a bulk modulus of 59.5 GPa. Each 1% of volume changes a by 0.27%, b by 0.37% and c by 0.36%.", "The integral of the spin density's size, which is 0.14 μB per atom, changes by −1.46% when squeezed and by +1.42% when stretched, so d ln m/d ln V is 0.72. The net moment changes by −0.017 and +0.017 μB per formula unit.", "The remaining notes are on the crystal's structure and ground state.", "The magnetic order is undecided, since a rougher run with opposed spins, which are slight within the atomic spheres, ended near or below parallel spins and wasn't followed up."]}, "run_times": {"this_property": ["r²SCAN+rVV10 relaxation in a fixed cell, 6 runs (14 atoms, 216 k-points, spin-polarised): from 82 s (3 steps) to 5.2 min (4 steps) on 16 vCPUs (Intel Xeon), summing to 17 min."]}}